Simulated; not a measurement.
{"formula": "NbFeCoGa", "space_group": "F-43m", "property": "magnetic moments under pressure", "method": {"name": "r²SCAN, from cells of slightly less and more volume with the shape and atoms relaxed, at 0 K", "program": "dft", "known_error": "In our tests of r²SCAN on three strongly magnetic metals, the net moment's fall with pressure was within 12% of the measured one in two of them, but three times too small in YFe₂, and in 29 crystals whose d ln m/d ln V was 1 or more, another meta-GGA found no magnetic order in half, and typically differed by a factor of two in the rest."}, "notes": ["The remaining notes are on the crystal's structure and ground state.", "r²SCAN puts the magnetic metals Cr, Fe and Co too low in energy beside many of their compounds, so one that has been made can seem unstable, most of all where that element is among its competing phases.", "r²SCAN can give a metal moments that are too large, or that the real one lacks, and can choose the wrong order."], "caution": "The crystal's structure or ground state is in some doubt; see the notes after the results.", "values": {"log_moment_slope_with_log_volume": 2.15, "hydrostatic_bulk_modulus_GPa": 176}, "structure": {"cell": {"a": 5.953}, "sites": [["Nb", "4a", 0, 0, 0], ["Fe", "4c", 0.25, 0.25, 0.25], ["Co", "4d", 0.75, 0.75, 0.75], ["Ga", "4b", 0.5, 0.5, 0.5]], "relaxed_in": "r²SCAN", "starting_structure": "a calculated one from the Open Quantum Materials Database"}, "ground_state": {"method": "r²SCAN", "program": "dft", "energy_above_hull_meV_per_atom": 86, "magnetic_order": "antiferromagnetic"}, "notes_on_the_results": {"notes": ["With 2% less and more volume (steps of 0.02 in ln V), and the shape and atoms relaxed, in the same magnetic order, the pressure changes by +3.69 and −3.34 GPa, which is a bulk modulus of 176 GPa.", "The integral of the spin density's size, which is 0.89 μB per atom, changes by −4.28% when squeezed and by +4.32% when stretched, so d ln m/d ln V is 2.15.", "The remaining notes are on the crystal's structure and ground state.", "In its magnetic order, a distortion strains the crystal by up to 2.5%, which is averaged out in the structure that is given."]}, "run_times": {"this_property": ["r²SCAN relaxation in a fixed cell, 5 runs (8 atoms, 768 k-points, spin-polarised, 1 step): 13 to 17 s each on 16 vCPUs (AMD EPYC), summing to 74 s."]}}